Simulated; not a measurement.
{"formula": "Cu3VO4", "space_group": "I-42m", "property": "thermal expansion", "method": {"name": "harmonic phonons by finite displacements in r²SCAN", "program": "Our DFT code for the forces and phonopy 4.13 for the interpolation, with our own scripts for the force constants and sums", "known_error": "In our tests of r²SCAN, 11 of 136 crystals with a measured structure had an imaginary mode, and in 7 crystals whose lowest mode was at 20i to 73i cm⁻¹, VASP's lay within 9 cm⁻¹ of it."}, "notes": ["Wavevectors q are in the reciprocal axes of the conventional cell.", "The remaining notes are on the crystal's structure and ground state.", "A real form can lie above another if it is made at high pressure or temperature. DFT can also misrank two forms, as r²SCAN puts rutile above anatase, and hcp Co above bcc.", "r²SCAN binds monovalent Cu in oxides too weakly against divalent Cu and the metal, by about 0.1 eV for each Cu atom in our test against measurement. So it makes Cu₂O unstable against CuO and Cu, though the real one is stable.", "r²SCAN puts Cu's and Ag's filled d levels too high, so such a compound's gap is typically 0.8 to 1.5 eV too narrow, and can close."], "caution": "Some of these results are doubtful; see the notes after them.", "values": {"mean_linear_expansion_at_300_K_1e-6_per_K": null}, "structure": {"cell": {"a": 4.535, "c": 8.928}, "sites": [["Cu", "2a", 0, 0, 0], ["Cu", "4d", 0, 0.5, 0.25], ["V", "2b", 0, 0, 0.5], ["O", "8i", 0.2242, 0.2242, 0.3866]], "relaxed_in": "r²SCAN", "starting_structure": "a calculated one from the Materials Project"}, "ground_state": {"method": "r²SCAN", "program": "our DFT code", "energy_above_hull_meV_per_atom": 53, "magnetic_order": "none"}, "notes_on_the_results": {"notes": ["No expansion was calculated, since the quasi-harmonic approximation needs every phonon to be real.", "There are imaginary modes at 10 of the 10 wavevectors that were calculated. The lowest calculated mode is 65i cm⁻¹ at q = (1/2, 0, 0). It has 89% of its kinetic energy on Cu. Cu moves furthest. So the crystal would distort at 0 K, unless zero-point motion prevents it. Heat can make such a structure stable, which harmonic phonons can't show.", "The remaining notes are on the crystal's structure and ground state.", "Another structure of this formula, one built by analogy with a form of Ag₃VO₄, in space group C2/c, lies 24 meV per atom below the crystal."]}, "run_times": {"this_property": ["Our DFT code, r²SCAN single point (8 atoms, 1,024 k-points): 20 s on 4 vCPUs (AMD EPYC).", "Our DFT code, r²SCAN single point, 77 runs: from 21 s (8 atoms, 1,024 k-points) to 2.0 min (32 atoms, 256 k-points) on 16 vCPUs (AMD EPYC), summing to 97 min.", "Our DFT code, r²SCAN DFPT permittivity and Born charges with their ground state (8 atoms, 432 k-points, further k-points of its own for the field's response): 24 s on 16 vCPUs (AMD EPYC).", "phonopy, phonon spectrum and thermal properties from given force constants (8 atoms): 4 s on 4 vCPUs (AMD EPYC).", "phonopy, phonon density of states from given force constants (8 atoms): 3 s on 4 vCPUs (AMD EPYC).", "Together these used 26 vCPU-hours."]}}